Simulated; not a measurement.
{"title": "On bare MgO(100), ZrCl₄ converts the oxide: one Mg atom leaves with Cl ligands, and the rest of the reagent stays", "sort": "conversion", "process": "A model of a step in thermal atomic layer etching. Materials and reagents are varied systematically, so this pair needn't be a known or workable etch.", "surface": "bare MgO(100). The reacting atom is one of the top Mg atoms, chosen for its low coordination. It starts with 5 O as neighbours.", "notation": "Each energy is that of its equation's right side less the left, so it's negative where energy is released. What isn't in square brackets is a gas.", "series": [{"series": "On oxides, ZrCl₄ converts the oxide: a metal atom leaves with Cl ligands, and the rest of the reagent stays", "what_changes": "the surface", "here": "bare MgO(100)"}, {"series": "On the (100) face of a rock-salt oxide, ZrCl₄ converts the oxide: a metal atom leaves with Cl ligands, and the rest of the reagent stays", "what_changes": "the compound", "here": "MgO"}, {"series": "On bare MgO(100), a reagent converts the oxide: one Mg atom leaves with Cl ligands, and the rest of the reagent stays", "what_changes": "the reagent", "here": "ZrCl₄"}, {"series": "On bare MgO(100), MCl₄ converts the oxide: one Mg atom leaves with Cl ligands, and the rest of the reagent stays", "what_changes": "the central atom M", "here": "Zr"}], "method": {"slab": "The slab was cut from the bulk crystal, with 3 planes, of which the lowest is held. Its back is bare and relaxed. For this record DFT relaxed all but the 32 held atoms of the slab's 96 (Mg₄₈O₄₈), in a periodic cell of 11.87 by 11.87 Å at 90° (1.41 nm²) that is 25 Å high.", "dft": "Plane-wave PAW DFT in our DFT code, with a cutoff of 570 eV (around which the plane waves fade out), the Γ point alone, Gaussian smearing of 0.02 eV and a dipole correction. Each gas is one molecule in a box, at the same cutoff. Structures were converged on r²SCAN+rVV10's own forces, to 0.03 eV/Å unless a doubt says otherwise, by our optimiser, in which a learned potential only chooses the next point. Each energy is then a single point with a search for lower electronic states, magnetic ones included. The values in HSE06-D3(BJ), rev-vdW-DF2, RPBE and ωB97M-V are such single points on r²SCAN+rVV10's structures, and not those methods' own minima or saddles. RPBE has no dispersion term, so can put a state that dispersion binds, as it does a large adsorbed molecule, far too high.", "search": "Each changed surface was searched with the potential PET-MAD-S 1.6, learned from r²SCAN without spin, with D3(BJ) added, in 432 relaxations from random starts, short hot dynamics, ligands placed anew and hops of anions. Only forms in which every ligand is whole and bonded to some metal atom or the new centre, and no other metal atom has moved by over 1.6 Å, were counted. Those counts include a deeper search, from new starts and with more moves of anions, for the surface with 1 Zr in place of its Mg atom, and 2 Cl adsorbed. Molecules' shapes and spins were searched with the learned potential OrbMol-v2. DFT relaxed the lowest one or few of each, and its own lowest is given. A lower form may exist."}, "known_errors": ["This sort of step hasn't been checked against measurements on surfaces.", "A search with twice the effort and another seed led DFT to a form of one of the changed surfaces over 0.1 eV lower in 11 of 46 repeated cases (by up to 1.33 eV). Those repeats were made without any deeper search. On halides, slabs with 1.5 to 2.1 times the atoms changed 12 cases' energies by 0.076 eV on average (2.1% of their mean size), and by at most 0.22. VASP, on the same structures and where it found the same total moments, changed 26 cases' energies by 0.035 eV on average (1.3% of their mean size), and by at most 0.18. A finer k-mesh changed 24 cases' energies by 0.007 eV on average (0.2% of their mean size), and by at most 0.08.", "With two or more ligands on the atom, one search alone can miss a far lower form. ", "Molecules and crystals passed our check of the changes between like cases, against measured or tabulated enthalpies, which include the vibrations that these energies lack. r²SCAN+rVV10's mean errors, with their shares of the enthalpies' mean size, were 0.17 eV (5%) for 19 sublimations of halides, 0.10 eV (9%) for 13 gaseous dimers and adducts, 0.31 eV (33%) for 9 gas reactions that each exchange two to four F for Cl (half of it from InF₃ alone) and 0.33 eV (35%) for 4 reactions that form gaseous acetylacetonates. In the first two groups its values mostly lie above the enthalpies. On r²SCAN+rVV10's structures the four shares were 4, 8, 50 and 52% in HSE06-D3(BJ); 11, 10, 39 and 46% in rev-vdW-DF2; 43, 42, 41 and 53% in RPBE; 4, 5, 35 and 24% in ωB97M-V.", "Energies are electronic ones, extrapolated to no smearing, with no zero-point, thermal or entropy terms and no spin–orbit coupling. They hold for this slab and coverage, and the slab's size wasn't varied for this case.", "These are differences between minima. No barrier was calculated, nor any decomposition of the ligands, and each gas is the one written molecule, though some would condense or form larger ones.", "A conversion counts from the free reagent and the bare surface, so it includes the binding of all that stays. The merely adsorbed reagent may lie far lower, so a negative value doesn't show that the oxide is etched."], "values": [{"quantity": "energy of the conversion", "definition": "[the starting surface] + ZrCl₄ → [the surface with 1 Zr in place of its Mg atom, and 2 Cl adsorbed] + MgCl₂", "eV": {"r²SCAN+rVV10": -1.1, "HSE06-D3(BJ)": -1.39, "rev-vdW-DF2": -0.92, "RPBE": -0.3, "ωB97M-V": -1.36}, "agreement": "The 4 methods with dispersion agree on the sign, and span 0.47 eV, or 43% of r²SCAN+rVV10's value. RPBE, without dispersion, has the same sign as r²SCAN+rVV10."}], "states": {"about": "All of these are r²SCAN+rVV10's, unless a key names another method. An atom's number is its place in the cell, and a bonded neighbour is any atom within about 1.3 times the sum of the covalent radii. A slab's gap and edges are those of the whole thin slab at its k-points, surface states and underside included, so they aren't the material's own. Where a molecule has no bound empty level, its LUMO is a state of its box. The dipole is the whole cell's, and is positive where its positive end is on top. Numbers differ from state to state. Positions are those of the reacting atom, its ligands and their bonded neighbours, or of the atoms around a vacancy, with the vacuum along +z.", "each": [{"state": "the starting surface", "formula": "Mg₄₈O₄₈", "bonded_neighbours_Å": {"Mg74": "O58 2.08, O90 2.10, O89 2.10, O85 2.10, O86 2.10"}, "bonds_that_tie_it_to_the_surface_Å": {"Mg74": [2.08, 2.1, 2.1, 2.1, 2.1]}, "bader_charges_e": {"Mg74": 1.74}, "gap_eV": {"r²SCAN+rVV10": 4.09, "HSE06-D3(BJ)": 4.89}, "band_edges_from_the_vacuum_eV": {"r²SCAN+rVV10": {"highest_filled": -5.45, "lowest_empty": -1.36}, "HSE06-D3(BJ)": {"highest_filled": -6.1, "lowest_empty": -1.22}}, "dipole_e_Å": 0.0, "positions_Å": "O58 5.91 2.96 8.12; Mg74 5.91 2.96 10.20; O85 4.43 1.48 10.24; O86 4.43 4.44 10.24; O89 7.40 1.48 10.24; O90 7.40 4.44 10.24"}, {"state": "ZrCl₄", "formula": "ZrCl₄", "bonded_neighbours_Å": {"Zr1": "Cl5 2.32, Cl2 2.32, Cl4 2.32, Cl3 2.32"}, "bader_charges_e": {"Zr1": 2.35, "Cl5": -0.59}}, {"state": "the surface with 1 Zr in place of its Mg atom, and 2 Cl adsorbed", "formula": "Mg₄₇ZrO₄₈Cl₂", "other_starts_relaxed_by_dft_lie_higher_by_eV": [0.29, 0.32, 0.4], "bonded_neighbours_Å": {"Zr96": "O84 2.13, O88 2.13, O85 2.13, O89 2.13, O58 2.54, Cl98 2.62, Cl97 2.62"}, "bonds_that_tie_it_to_the_surface_Å": {"Zr96": [2.13, 2.13, 2.13, 2.13, 2.54]}, "ligands'_bonds_to_metal_atoms_Å": ["Cl: Cl97–Mg73 2.63, Cl97–Zr96 2.62", "Cl: Cl98–Mg74 2.64, Cl98–Zr96 2.62"], "bader_charges_e": {"Zr96": 2.58, "Cl97": -0.78, "Cl98": -0.78, "sum over the ligands": -1.56}, "gap_eV": {"r²SCAN+rVV10": 4.22, "HSE06-D3(BJ)": 5.02}, "band_edges_from_the_vacuum_eV": {"r²SCAN+rVV10": {"highest_filled": -6.72, "lowest_empty": -2.51}, "HSE06-D3(BJ)": {"highest_filled": -7.42, "lowest_empty": -2.4}}, "dipole_e_Å": -0.98, "positions_Å": "O58 5.91 2.96 8.17; Mg73 5.91 -0.06 10.36; Mg74 5.92 5.98 10.36; O84 4.41 1.55 10.17; O85 4.41 4.37 10.17; O88 7.42 1.55 10.17; O89 7.42 4.37 10.17; Zr96 5.91 2.96 10.70; Cl97 5.91 1.22 12.66; Cl98 5.91 4.69 12.67"}, {"state": "MgCl₂", "formula": "MgCl₂", "bonded_neighbours_Å": {"Mg1": "Cl3 2.17, Cl2 2.17"}, "bader_charges_e": {"Mg1": 1.7, "Cl2": -0.85, "Cl3": -0.85}, "homo_lumo_gap_eV": {"r²SCAN+rVV10": 5.94, "HSE06-D3(BJ)": 6.44}, "positions_Å": "Mg1 8.50 8.00 8.00; Cl2 10.53 7.66 8.71; Cl3 6.48 8.34 7.29"}]}, "run_times": ["r²SCAN+rVV10 relaxation in our DFT code, with the learned potential PET-MAD choosing the steps, 5 runs (96 to 98 atoms): 31 to 106 s each on 16 vCPUs (AMD EPYC, Intel Xeon).", "r²SCAN+rVV10 single point in our DFT code, with a search for lower electronic states, 5 runs (96 to 98 atoms): 44 to 90 s each on 16 vCPUs (AMD EPYC).", "search for low forms with the learned potential PET-MAD and D3(BJ), 4 runs (97 to 98 atoms): 770 to 1,970 s each on 16 vCPUs (AMD EPYC, Intel Xeon).", "search for low forms with the learned potential PET-MAD and D3(BJ) (96 atoms): 1,757 s on 32 vCPUs (AMD EPYC).", "rev-vdW-DF2 single point in our DFT code, with a search for lower electronic states, 2 runs (96 to 98 atoms): 24 to 68 s each on 16 vCPUs (AMD EPYC, Intel Xeon).", "RPBE single point in our DFT code, with a search for lower electronic states, 2 runs (96 to 98 atoms): 19 to 79 s each on 16 vCPUs (AMD EPYC, Intel Xeon).", "HSE06-D3(BJ) single point in our DFT code, with a search for lower electronic states, 2 runs (96 to 98 atoms): 13 to 15 s each on one H100.", "ωB97M-V single point in our DFT code, with a search for lower electronic states (96 atoms): 21 s on one H200.", "search for a molecule's low forms with the learned potential OrbMol-v2, 2 runs (3 to 5 atoms): 8 to 11 s each on 8 vCPUs (AMD EPYC, Intel Xeon).", "r²SCAN+rVV10 relaxation of a molecule in our DFT code, with the learned potential OrbMol-v2 choosing the steps, 2 runs (3 to 5 atoms): 14 to 17 s each on 16 vCPUs (AMD EPYC).", "r²SCAN+rVV10 single point of a molecule in our DFT code, with a search for lower electronic states, 2 runs (3 to 5 atoms): 36 s each on 8 vCPUs (AMD EPYC).", "rev-vdW-DF2 single point of a molecule in our DFT code, with a search for lower electronic states, 2 runs (3 to 5 atoms): 20 to 24 s each on 8 vCPUs (AMD EPYC).", "RPBE single point of a molecule in our DFT code, with a search for lower electronic states, 2 runs (3 to 5 atoms): 10 to 12 s each on 8 vCPUs (AMD EPYC).", "HSE06-D3(BJ) single point of a molecule in our DFT code, with a search for lower electronic states (5 atoms): 12 s on one H200.", "ωB97M-V single point of a molecule in our DFT code, with a search for lower electronic states (5 atoms): 21 s on one H100.", "ωB97M-V single point in our DFT code, with a search for lower electronic states (98 atoms): 25 s on one H100.", "HSE06-D3(BJ) single point of a molecule in our DFT code, with a search for lower electronic states (3 atoms): 25 s on 8 vCPUs (AMD EPYC).", "ωB97M-V single point of a molecule in our DFT code, with a search for lower electronic states (3 atoms): 52 s on 8 vCPUs (AMD EPYC)."]}